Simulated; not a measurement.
{"formula": "InAlP2", "space_group": "P-4m2", "property": "a dopant's or impurity's charge states, levels and formation energy", "of": {"defect": "Li on In's site"}, "series": ["Guests on In's site in InAlP2 (P-4m2)", "Li on In's site in different crystals"], "results": {"r²SCAN": {"method": {"name": "r²SCAN supercell at one k-point, searched from several starting structures in PBEsol, corrected for its size, and set against HSE06's band edges, with the energies of the states that are stable or nearly so from a larger supercell of 96 atoms", "program": "VASP 6.6.1 for the supercells and the alignment of the band edges, and our DFT code for the host's permittivities, gap in HSE06 and competing phases, with our own scripts for the search, the relaxations and the size correction", "known_error": "As it's run here, against 16 measured levels of s and p elements on a site (12 in Si or Ge), this method was 0.09 eV off on average, or 7% of the gap (34% at worst), where guessing mid-gap is 31% off. That passed our mark. It gave no value for 2 more. The tests of the method as it's run here weren't blind: the calculation, and our rules for which values count, were refined after results on those cases had been seen, though nothing was fitted to them. Localised holes have come out as much as 0.8 eV too deep, which for Zn in Ga₂O₃ was 108% of the measured depth. Formation energies were checked only for 8 interstitial 3d metals in Si, and were 0.43 eV (16%) from measured ones on average, and mostly too low.", "formation_energies": "They are VASP's, all lowered by 0.02 eV, which is our DFT code's difference from it on single points at a charge of −2, each with its own elements. That is because VASP's PAW files here are lighter."}, "values": {"host_band_gap_in_HSE06_eV": 2.27, "stable_charges": null, "transition_levels": [{"charges": "0/-1", "above_valence_band_eV": null, "below_conduction_band_eV": null}, {"charges": "-1/-2", "rests_on": "the carrier's orbital in the distorted cell without it, which avoids self-interaction", "above_valence_band_eV": 0.65, "below_conduction_band_eV": 1.61, "kind": "hole localised at the defect"}], "formation_energy_with_fermi_level_at_valence_band_top_eV": {"0": null, "-1": 3.02, "-2": 3.67}, "formation_energy_with_fermi_level_in_mid_gap_eV": 1.41, "growth_for_these_energies": {"favours_the_defect": "most", "chemical_potentials_from_elements_at_0_K_eV": {"Li": -1.19, "In": -0.64}, "in_equilibrium_with": ["the phases into which the crystal would decompose, in its place", "solid InP from the Materials Project", "solid LiP₂ (structure by analogy)", "solid AlP from the Materials Project", "solid Li₃AlP₂ from our own calculations"]}, "unpaired_electrons": {"-1": 1, "-2": 0}}, "bader_charges": {"method": "Bader's partition of r²SCAN's density in our DFT code, on VASP's structures and spins, in units of e. They are usually much smaller than formal charges.", "by_the_cell's_charge": {"+4": {"guest": 0.87, "atom_that_it_replaces": 0.97, "nearest_neighbours": [{"element": "In", "count": 1, "mean_charge": 0.94, "in_the_perfect_crystal": 0.97}, {"element": "Al", "count": 2, "mean_charge": 2.17, "in_the_perfect_crystal": 2.2}, {"element": "P", "count": 7, "mean_charge": -1.19, "in_the_perfect_crystal": -1.59}]}, "−2": {"guest": 0.86, "atom_that_it_replaces": 0.97, "nearest_neighbours": [{"element": "P", "count": 4, "mean_charge": -1.8, "in_the_perfect_crystal": -1.59}]}}}, "second_code": {"method": "Our DFT code repeated the stable states in r²SCAN as single points on VASP's structures and spins, with its own PAW files and its own energies of the elements. It then searched each for a lower electronic state, with the spin free and the atoms held. The structures, the band edges, any change in a larger supercell and any hydrogen-like estimate are taken from the first calculation, so those aren't checked. For a localised carrier only the closed shell at its structure was repeated, since its energy is taken from that.", "levels_above_valence_band": {"(−1/−2)": {"VASP_eV": 0.65, "dft_eV": 0.64, "difference_as_percent_of_the_gap": -0.6}}, "formation_energy_from_the_elements_in_mid_gap": {"VASP_eV": 0.88, "dft_eV": 0.85, "difference_as_percent": -2.4}, "search_by_charge": {"+4": "It found no state more than 0.05 eV lower.", "−2": "It found no state more than 0.05 eV lower."}}}, "HSE06": {"method": {"name": "HSE06 supercell at one k-point, with the atoms relaxed from where r²SCAN left them after a search in PBEsol, and corrected for its size, with r²SCAN's changes of energy in a larger supercell of 96 atoms", "program": "Our DFT code, after the semilocal runs in VASP 6.6.1, with our own scripts for the search, the relaxations and the size correction", "known_error": "As it's run here, against 18 measured levels of s and p elements on a site (13 in Si or Ge), this method was 0.08 eV off on average, or 9% of the gap (36% at worst), and mostly too high, where guessing mid-gap is 32% off. That passed our mark. The tests of the method as it's run here weren't blind: the calculation, and our rules for which values count, were refined after results on those cases had been seen, though nothing was fitted to them. It usually binds a localised hole less deeply than the study in r²SCAN does."}, "values": {"host_band_gap_eV": 2.27, "stable_charges": [0, -1, -2], "further_charges_may_be_stable": true, "transition_levels": [{"charges": "0/-1", "above_valence_band_eV": 0.27, "below_conduction_band_eV": 1.99, "doubt": "Its hole may be widely spread, which in so small a cell makes it too deep"}, {"charges": "-1/-2", "above_valence_band_eV": 0.6, "below_conduction_band_eV": 1.67}]}}, "DD-RSH-CAM": {"method": {"name": "DD-RSH-CAM supercell at one k-point, with the atoms relaxed from where r²SCAN left them after a search in PBEsol, and also from where the other hybrid did, and corrected for its size, with r²SCAN's changes of energy in a larger supercell of 96 atoms", "program": "Our DFT code, after the semilocal runs in VASP 6.6.1, with our own scripts for the search, the relaxations and the size correction", "known_error": "As it's run here, against 16 measured levels of s and p elements on a site (13 in Si or Ge), this method was 0.10 eV off on average, or 10% of the gap (42% at worst), and mostly too high, where guessing mid-gap is 31% off. That passed our mark. It gave no value for 2 more. The tests of the method as it's run here weren't blind: the calculation, and our rules for which values count, were refined after results on those cases had been seen, though nothing was fitted to them. Localised holes have come out over 1 eV too deep, which for Li in MgO is over 150% of the measured depth."}, "values": {"host_band_gap_eV": 2.38, "stable_charges": [0, -1, -2], "further_charges_may_be_stable": true, "transition_levels": [{"charges": "0/-1", "above_valence_band_eV": 0.38, "below_conduction_band_eV": 2.0, "doubt": "Its hole may be widely spread, which in so small a cell makes it too deep"}, {"charges": "-1/-2", "above_valence_band_eV": 0.7, "below_conduction_band_eV": 1.67}], "capture_of_a_carrier": {"charge_before": -1, "captures": "electron", "zero_phonon_line_eV": 1.67, "relaxation_energy_eV": 0.22, "mean_phonon_energy_meV": 38, "huang_rhys_factor": 5.9, "classical_barrier_to_nonradiative_capture_eV": 2.35, "emission_peak_if_radiative_eV": 1.45, "emission_width_at_300_K_eV": 0.27}}}}, "formation_energy_from_the_elements_in_mid_gap": {"about": "The guest comes from its element at 0 K, and any atom that it replaces returns to its own, so no compound limits their chemical potentials. The Fermi level is in the middle of HSE06's gap, and each method has its own lowest charge there. The elements have r²SCAN's structures and magnetic orders in each method, but for weak moments and moves worth under 0.05 eV, and any change that r²SCAN found in a larger supercell is added in each. Unless it's noted otherwise, the r²SCAN and rev-vdW-DF2 values are VASP's, shifted by our DFT code's difference from it on single points in r²SCAN. The HSE06 value comes from the same code and supercells as its levels, with no dispersion forces. The rev-vdW-DF2 value comes from single points in VASP on r²SCAN's structures and spins, at each charge within 0.5 eV of the lowest in r²SCAN. HSE06's and rev-vdW-DF2's formation energies haven't been checked against measurements.", "r²SCAN": {"program": "VASP, shifted towards our DFT code", "charge": -2, "energy_eV": 0.85}, "HSE06": {"program": "our DFT code", "charge": -2, "energy_eV": 0.86, "by_charge_with_fermi_level_at_valence_band_top_eV": {"0": 2.25, "−1": 2.53, "−2": 3.12}}, "rev-vdW-DF2": {"program": "VASP, shifted towards our DFT code", "charge": -2, "energy_eV": 0.39}, "agreement": {"on_the_sign": "they agree", "spread_eV": 0.47, "spread_as_percent_of_the_mean_size": 67}}, "explaining_quantities": {"about": "These are for the first supercell, and the charges that came out stable, except those whose energy is only an estimate. Each functional relaxes from the last one's structure, and stops once it's predicted to gain under 8 meV more (16 in r²SCAN, after its first step), so distances may be a few hundredths of an Å off its own minimum, or still the last one's. One k-point can split bonds that should be equal, by as much as 6% for a soft centre in a narrow gap, and so a splitting of that size doesn't show a real distortion. A guest's move off its site may be false too. Orbitals are Kohn–Sham ones at the supercell's one k-point, which misses the band edges, and count from that functional's own valence-band top with no correction for the cell's charge, so they aren't transition levels. The nearest atoms needn't all be bonded.", "host_band_edges_on_r²SCAN's_structure_with_the_mean_potentials_aligned": {"r²SCAN": {"valence_band_top_eV": 0.0, "conduction_band_bottom_eV": 1.92}, "HSE06": {"valence_band_top_eV": -0.27, "conduction_band_bottom_eV": 2.0}}, "host_static_permittivity_in_r²SCAN_principal_values": [10.9, 10.9, 11.0], "r²SCAN": {"moments_and_shares": "within VASP's atomic spheres", "nearest_atoms_of_the_replaced_atom_Å": {"P": [2.54, 2.54, 2.54, 2.54]}, "by_charge": {"+4": {"is_settled": false, "nearest_atoms_Å": {"P": [2.53, 2.67, 2.68, 2.73, 2.75, 2.79, 2.82], "Al": [2.54, 2.58], "In": [2.6]}, "guest_off_its_site_Å": 2.48, "largest_move_of_a_host_atom_Å": 2.49, "the_cell's_moment_μB": 0, "highest_filled_orbital": {"eV": -0.46, "percent_on_the_guest": 0}, "lowest_empty_orbital": {"eV": 1.31, "percent_on_the_guest": 0}}, "-1": {"is_settled": false, "nearest_atoms_Å": {"P": [2.4, 2.41, 2.45, 2.7]}, "guest_off_its_site_Å": 0.12, "largest_move_of_a_host_atom_Å": 0.16, "percent_of_the_trapped_carrier_on_the_guest": 3}, "-2": {"is_settled": false, "nearest_atoms_Å": {"P": [2.42, 2.42, 2.43, 2.43]}, "guest_off_its_site_Å": 0.02, "largest_move_of_a_host_atom_Å": 0.13, "the_cell's_moment_μB": 0, "highest_filled_orbital": {"eV": 0.11, "percent_on_the_guest": 4}, "lowest_empty_orbital": {"eV": 2.28, "percent_on_the_guest": 0}}}}, "HSE06": {"moments_and_shares": "Hirshfeld's and Voronoi's, in our DFT code", "nearest_atoms_of_the_replaced_atom_Å": {"P": [2.53, 2.53, 2.54, 2.54]}, "by_charge": {"+4": {"is_settled": false, "nearest_atoms_Å": {"P": [2.54, 2.66, 2.67, 2.72, 2.74, 2.8, 2.81], "Al": [2.54, 2.58], "In": [2.6]}, "guest_off_its_site_Å": 2.48, "largest_move_of_a_host_atom_Å": 2.49, "the_cell's_moment_μB": 0, "highest_filled_orbital": {"eV": -0.49, "percent_on_the_guest": 0}, "lowest_empty_orbital": {"eV": 1.8, "percent_on_the_guest": 1}}, "0": {"nearest_atoms_Å": {"P": [2.48, 2.5, 2.51, 2.51]}, "guest_off_its_site_Å": 0.02, "largest_move_of_a_host_atom_Å": 0.14, "the_cell's_moment_μB": 2, "moment_on_the_guest_μB": 0.06, "highest_filled_orbital": {"eV": -0.36, "percent_on_the_guest": 5}, "lowest_empty_orbital": {"eV": 0.39, "percent_on_the_guest": 6}}, "-1": {"nearest_atoms_Å": {"P": [2.4, 2.41, 2.52, 2.54]}, "guest_off_its_site_Å": 0.07, "largest_move_of_a_host_atom_Å": 0.12, "the_cell's_moment_μB": 1, "moment_on_the_guest_μB": 0.03, "highest_filled_orbital": {"eV": -0.15, "percent_on_the_guest": 6}, "lowest_empty_orbital": {"eV": 0.57, "percent_on_the_guest": 6}}, "-2": {"nearest_atoms_Å": {"P": [2.43, 2.43, 2.43, 2.44]}, "guest_off_its_site_Å": 0.02, "largest_move_of_a_host_atom_Å": 0.13, "the_cell's_moment_μB": 0, "highest_filled_orbital": {"eV": 0.03, "percent_on_the_guest": 6}, "lowest_empty_orbital": {"eV": 2.66, "percent_on_the_guest": 1}}}}, "DD-RSH-CAM": {"moments_and_shares": "Hirshfeld's and Voronoi's, in our DFT code", "nearest_atoms_of_the_replaced_atom_Å": {"P": [2.54, 2.54, 2.54, 2.54]}, "by_charge": {"+4": {"is_settled": false, "nearest_atoms_Å": {"P": [2.54, 2.66, 2.67, 2.72, 2.74, 2.79, 2.8], "Al": [2.54, 2.58], "In": [2.6]}, "guest_off_its_site_Å": 2.48, "largest_move_of_a_host_atom_Å": 2.49, "the_cell's_moment_μB": 0, "highest_filled_orbital": {"eV": -0.48, "percent_on_the_guest": 0}, "lowest_empty_orbital": {"eV": 1.91, "percent_on_the_guest": 1}}, "0": {"nearest_atoms_Å": {"P": [2.47, 2.49, 2.5, 2.51]}, "guest_off_its_site_Å": 0.01, "largest_move_of_a_host_atom_Å": 0.15, "the_cell's_moment_μB": 2, "moment_on_the_guest_μB": 0.06, "highest_filled_orbital": {"eV": -0.36, "percent_on_the_guest": 5}, "lowest_empty_orbital": {"eV": 0.58, "percent_on_the_guest": 6}}, "-1": {"nearest_atoms_Å": {"P": [2.4, 2.4, 2.52, 2.54]}, "guest_off_its_site_Å": 0.07, "largest_move_of_a_host_atom_Å": 0.12, "the_cell's_moment_μB": 1, "moment_on_the_guest_μB": 0.03, "highest_filled_orbital": {"eV": -0.14, "percent_on_the_guest": 6}, "lowest_empty_orbital": {"eV": 0.76, "percent_on_the_guest": 6}}, "-2": {"nearest_atoms_Å": {"P": [2.42, 2.42, 2.43, 2.43]}, "guest_off_its_site_Å": 0.02, "largest_move_of_a_host_atom_Å": 0.14, "the_cell's_moment_μB": 0, "highest_filled_orbital": {"eV": 0.04, "percent_on_the_guest": 6}, "lowest_empty_orbital": {"eV": 2.78, "percent_on_the_guest": 1}}}}}, "structure": {"host": {"relaxed_in": "r²SCAN", "relaxed_by": "our DFT code", "cell": {"a": 4.016, "c": 5.694}, "sites": [["In", "1a", 0, 0, 0], ["Al", "1c", 0.5, 0.5, 0.5], ["P", "2g", 0, 0.5, 0.2724]], "starting_structure": "a calculated one, made by putting other elements into a structure from the Materials Project or the Crystallography Open Database and relaxing it with the learned potential PET-OMat"}, "defect_in_r²SCAN": {"supercell_vectors_Å": [[-4.016, -8.033, -5.694], [4.016, -8.033, 5.694], [-8.033, 4.016, 5.694]], "the_16_nearest_atoms_from_the_guest_by_charge_Å": {"+4, not settled": [["P", -2.15, 0.04, -1.34], ["Al", -0.01, -2.0, 1.58], ["Al", -0.01, 2.08, 1.54], ["In", 2.13, 0.01, -1.49], ["P", -2.01, -1.75, 0.07], ["P", -0.26, 0.06, -2.67], ["P", -2.01, 1.84, 0.06], ["P", 1.93, -1.94, 0.17], ["P", -0.07, 0.05, 2.79], ["P", 1.96, 2.02, 0.13], ["Al", -0.14, -1.95, -4.09], ["In", -2.04, -3.88, -1.44], ["Al", -0.12, 2.07, -4.12], ["In", 1.96, -3.96, -1.38], ["Al", 3.96, -1.94, 1.45], ["Al", 3.95, 2.04, 1.47]], "-1, not settled": [["P", -0.07, 1.93, 1.43], ["P", -0.07, -1.93, 1.43], ["P", 1.79, -0.01, -1.68], ["P", -2.07, -0.01, -1.74], ["In", 3.82, 0.0, -0.14], ["Al", 1.88, 2.02, 2.73], ["Al", 1.89, -2.02, 2.72], ["In", -0.04, 3.93, -0.06], ["In", -0.06, -3.94, -0.06], ["Al", -2.01, 2.02, 2.74], ["Al", -2.01, -2.02, 2.74], ["In", -4.0, 0.0, -0.07], ["Al", 1.95, 1.96, -2.95], ["Al", 1.94, -1.98, -2.95], ["Al", -2.03, 2.03, -2.97], ["Al", -2.06, -2.04, -2.96]], "-2, not settled": [["P", 0.0, 1.9, 1.5], ["P", -0.01, -1.9, 1.5], ["P", 1.88, 0.0, -1.54], ["P", -1.9, 0.0, -1.53], ["In", 3.91, 0.0, -0.07], ["In", -3.93, 0.0, -0.06], ["In", -0.01, -3.93, 0.03], ["In", -0.01, 3.93, 0.03], ["Al", -1.96, 2.02, 2.8], ["Al", -1.96, -2.01, 2.81], ["Al", 1.94, -2.02, 2.81], ["Al", 1.94, 2.02, 2.81], ["Al", 2.0, 1.94, -2.84], ["Al", -2.02, 1.95, -2.83], ["Al", -2.02, -1.95, -2.83], ["Al", 2.01, -1.95, -2.84]]}}}, "notes": {"on all the methods": ["Charges from +4 to −2 were calculated, in a supercell of 48 atoms whose images lie 10.6 Å apart. There, at one mean-value k-point, away from Γ, VASP relaxed 82 defect structures with PBEsol, and then, with r²SCAN, the best at each charge that the defect held. A relaxation stops, often at its first step in the second functional, once it is predicted to gain under 4 meV more in the first or 8 meV in the second (16 after its first step), and that gain is counted. One that runs out of steps may have up to 50 meV left. The size correction (after Kumagai and Oba) uses a static permittivity of 10.9 to 11.0 by axis. Of the structures in PBEsol, 36 began from random distortions, at charges of +4, +3, 0, −1 and −2, and 22 of these came to no usable end. Where PBEsol left other forms near the best there, the lowest few were relaxed in r²SCAN too. Last, nine in PBEsol began from the best structure of a nearby charge, which led to a lower state at a charge of +2. That stage, with its finds carried to nearby charges, lowered the first supercell's own state by 0.30 eV at +2.", "At a charge of +4 it has moved so far that it is really an interstitial beside a vacancy.", "This Li has no valence electron left to give once the defect's charge is −2, so at +4 the further holes are on the host's atoms.", "Only the nearest neighbours are listed, so longer bonds may be left out.", "Every value leaves out spin–orbit coupling, which in r²SCAN narrows the host's gap by 0.05 eV (3%).", "The host was relaxed with its symmetry kept. On a coarser k-mesh that both codes took, VASP's gap with the supercell's PAW files differs from our DFT code's in HSE06 by +0.003 eV (+0.1%), and in DD-RSH-CAM by +0.011 eV (+0.5%).", "DD-RSH-CAM's share of exact exchange comes from the electronic permittivity in r²SCAN, and wasn't made self-consistent. Fitted to the screening in the random-phase approximation on r²SCAN's bands, its inverse range is 1.22 Å⁻¹.", "The search can still miss a lower structure. In 91 settled defects of a random sample, twelve further random starting structures at each charge that they held lowered the least energy at some Fermi level by over 0.1 eV in 11, in r²SCAN's first supercell. The median of those falls was 0.4 eV (17% of the gap), and the largest 1.9 eV. Counting unstable charges too, 27 of 424 states fell by over 0.1 eV. This record's values include no such further random structures.", "At a charge of +2, the search's last stage replaced its earlier state, for a gain of under 0.5 eV. That earlier state could still be the lower in a larger supercell or a hybrid.", "To scale any error here, 0.1 eV is 4.4% of this crystal's gap in HSE06. The tests and other runs of ours that the methods' notes cite mostly used earlier builds of the programs."], "on r²SCAN": ["Aligned by the mean electrostatic potential, HSE06's valence-band top lies 0.27 eV below r²SCAN's, and its conduction-band bottom 0.08 eV above r²SCAN's, whose gap is 1.92 eV with the supercell's settings. Unless it is said below, a deep level stays put while those edges move, so its depth changes by that edge's shift.", "With r²SCAN, VASP also relaxed the states that are stable or nearly so in a larger supercell, of 96 atoms whose images lie 13.9 Å apart, and corrected them likewise. That changed their energies by −0.07 eV at +4, −0.07 eV at +3, −0.06 eV at +2, +0.03 eV at −1, +0.06 eV at −1 with the hole trapped and −0.03 eV at −2. The results include those changes, while the structures and the relaxation that follows a capture are the first cell's. Any other charge takes the change of the nearest one that was repeated without a trapped carrier. Counting from the valence-band top, the first cell alone gave (+4/−1) unsettled at 0.10 eV; (−1/−2) at 0.75 eV.", "The level (0/−1) isn't given: a further hole may well be held like the one before it, but this method can't show how deeply. At the level (−1/−2) the hole is localised on a single P (one with 2 Al, 1 In and 1 Li neighbours). Its energy is taken from the orbital that it empties, in the distorted cell with that orbital filled, since r²SCAN would spread it out, and moves with the valence-band top from r²SCAN to HSE06.", "At a charge of −2, it has 4 P at 2.43 Å, where In had 4 P at 2.54 Å. At a charge of +4, it has 7 P at 2.53 to 2.82 Å, 2 Al at 2.54 to 2.58 Å and 1 In at 2.60 Å, where In had 4 P at 2.54 Å, and lies 2.5 Å off the site, and one P atom has moved 2.5 Å towards the defect's site, and two P have formed a bond of 2.28 Å. At a charge of −1 the defect has the localised hole. 44% of its orbital is on one P, with 11% on another P nearby. The first P's 2 bonds to Al, of 2.35 Å, lengthen by 0.03 Å, its bond to Li, of 2.43 Å, lengthens by 0.27 Å, and its bond to In, of 2.51 Å, lengthens by 0.05 Å. The P moves 0.20 Å relative to those neighbours.", "At a charge of +2 it or the atoms near it can rearrange, but the best such structure that was found misses being stable by 0.27 eV where it comes nearest: it has 7 P at 2.54 to 2.78 Å, 2 Al at 2.57 Å and 1 In at 2.60 Å, where In had 4 P at 2.54 Å, and lies 2.6 Å off the site, and one P atom has moved 2.6 Å towards the defect's site, and two P have formed a bond of 2.28 Å.", "These energies put the crystal 14 meV per atom above its competing phases of other formulas, which is within the functional's error, so it is taken as level with them, which narrows the chemical potentials' range or fixes them.", "The following capture's numbers are only for information, and aren't settled, since the carrier is loosely trapped, and in an earlier test in GaN such a one's emission came out 0.8 eV too low, or 23% of its gap. At a charge of −1 the defect can capture an electron from the conduction-band bottom, which frees 1.61 eV. The atoms then move, by 1.9 amu^½ Å in mass-weighted distance, and give 0.31 eV to phonons, so the emission peaks at 1.30 eV. Of that relaxation, 0.09 eV is the correction for the cell's size, mostly for the ions' polarisation beyond it. The motion and its forces are only those within the cell. By the forces that set off that motion, the phonons' mean energy is 35 meV, and so the Huang–Rhys factor is 8.8. That makes the band 0.25 eV wide at half its height in the cold, and 0.32 eV at 300 K. The two states' parabolas cross 1.4 eV up, which is the classical barrier to capture without light. Any error in HSE06's gap passes into these energies.", "These further numbers aren't settled. A state at a charge of 0 isn't counted, since this method can't put a further, loosely held hole on the same footing as the trapped first one. If it is counted, then by r²SCAN's own states, at +4, +3, +2, +1, 0, −1 and −2, without the trapped one, the metastable (0/−1) lies 0.11 eV above the valence-band top, and (+4/−1) lies 0.16 eV above the valence-band top. A carrier in a wide orbital is counted from its band edge there, and moves with it from r²SCAN to HSE06. The energy of so spread a hole depends on the cell. At its one k-point, the perfect crystal's highest filled level lies 0.38 eV below the valence-band top.", "Whether a charge more positive than 0 is stable isn't known, since that turns on an energy that this method can't give.", "These numbers aren't settled, and are only for information. The charges that came out stable are +4, −1 and −2. With the Fermi level at the valence-band top, the formation energy came out at 2.39 eV at a charge of +4, 2.78 eV at +3, 2.92 eV at +2 and 2.96 eV or less at 0. A bound isn't a run's energy, but that of the next charge with a weakly bound carrier added. Counted from the valence-band top, the runs put the level (+4/−1) at 0.13 eV.", "With the Fermi level less than 0.43 eV below the conduction-band bottom its energy is below zero, so it would form until it had pushed the Fermi level back.", "In GaN, two holes that spread as far over their neighbours as this one still came out about 0.2 eV too deep, or 6% of its gap, in the larger supercell.", "The chemical potentials rest on energies at 0 K in r²SCAN, by our DFT code, of the elements, the host and any competing phases, each relaxed within its symmetry and searched for lower magnetic states in small cells. Those phases were picked from lists of known and predicted crystals by earlier calculations and learned potentials' estimates, so one may have been missed. Unmeasured cells that seem to be only the host with a little of the guest weren't counted.", "The potentials depend on a compound of which our lists have no measured structure. If it isn't really so stable, the defect would usually cost less."], "on HSE06": ["Our DFT code then relaxed the perfect cell and nine of the defect's structures in HSE06, on the same lattice. The perfect cell's atoms moved by up to 0.01 Å, which gained 0.00 eV, and the defect's structures were given the same moves beforehand. The valence-band top and the gap of 2.27 eV are HSE06's by our DFT code for the crystal's own cell, whose atoms were relaxed likewise, but on a k-mesh and with its symmetry kept. That hardly changed the gap.", "A carrier that is widely spread in r²SCAN isn't shown to be localised in the hybrid. In so small a cell such a hole's exchange with itself and the size correction tend to make its level too deep, and it may really be shallow.", "A charge of +4 isn't counted, since its last carriers may belong to the host, and stay near the defect only in so small a cell. But it may be a real state of the defect.", "At each structure's end our DFT code searched for a lower electronic state, with the net spin free. The atoms were held in that search, so it can miss a state that is lower only once they have moved. For the states that count it found none more than 0.03 eV lower.", "With r²SCAN, VASP also relaxed the states that are stable or nearly so in a larger supercell, of 96 atoms whose images lie 13.9 Å apart, and corrected them likewise. That changed their energies by −0.07 eV at +4, −0.07 eV at +3, −0.06 eV at +2, +0.06 eV at −1 and −0.03 eV at −2. HSE06 wasn't run in that cell, and its energies at those charges are given the same changes. Any other charge takes the change of the nearest one that was repeated without a trapped carrier. Where its own hole is spread and not trapped, that state takes the change of the one without it.", "As the Fermi level rises through the gap, the defect's charge seems to go from +4 to 0, then −1, then −2. (+4/0) isn't settled, and came out 0.13 eV above the valence-band top and 2.13 eV below the conduction-band bottom.", "Counting from the valence-band top, the study from r²SCAN's energies, in the same gap, has (+4/−1) unsettled at 0.13 eV; (−1/−2) at 0.65 eV. That study's energy at a charge of −1 isn't plain r²SCAN's, whose self-interaction tends to spread a carrier. The trapped hole's energy is taken from its orbital, as calculated in the same structure without that carrier. Not all of that study's levels are settled.", "At a charge of −2, it has 4 P at 2.43 Å, where In had 4 P at 2.53 Å. At a charge of −1, with one unpaired electron and 59% of the atoms' spin on two P, it has 4 P at 2.40 to 2.54 Å, where In had 4 P at 2.53 Å. At a charge of 0, with two unpaired electrons and 60% of the atoms' spin on four P, it has 4 P at 2.48 to 2.51 Å, where In had 4 P at 2.53 Å. At a charge of +4, it has 2 Al at 2.54 to 2.58 Å, 7 P at 2.54 to 2.81 Å and 1 In at 2.60 Å, where In had 4 P at 2.53 Å, and lies 2.5 Å off the site, and one P atom has moved 2.5 Å towards the defect's site, and two P have formed a bond of 2.28 Å.", "At a charge of +2 it can rearrange, but the best such structure that was found misses being stable by 0.32 eV where it comes nearest: it has 7 P at 2.54 to 2.77 Å, 2 Al at 2.57 Å and 1 In at 2.60 Å, where In had 4 P at 2.53 Å, and lies 2.6 Å off the site, and one P atom has moved 2.6 Å towards the defect's site, and two P have formed a bond of 2.28 Å.", "The defect's own relaxation in HSE06 gained 0.01 eV at +4, 0.01 eV at +3, 0.01 eV at +2, 0.13 eV at +1, 0.01 eV at 0, 0.01 eV at −1 and 0.01 eV at −2. With self-interaction taken out, the study in r²SCAN traps a hole 0.65 eV from the valence-band top, at a charge of −1. Methods can differ by half an eV or more on such a carrier, even on one structure.", "Of that relaxation, 0.06 eV is the correction for the cell's size, mostly for the ions' polarisation beyond it. The motion and its forces are only those within the cell. By the forces that set off that motion, the phonons' mean energy is 38 meV, and so the Huang–Rhys factor is 5.7. That makes the band 0.22 eV wide at half its height in the cold, and 0.27 eV at 300 K. The two states' parabolas cross 2.4 eV up, which is the classical barrier to capture without light. Any error in HSE06's gap passes into these energies. Stiff modes rule the phonons' mean energy, so the Huang–Rhys factor is a lower bound. This hybrid's light, as it's calculated here, wasn't checked against measurement.", "That near the valence-band top, and at so high a charge, (+4/0) may not lie in the gap at all, given the error of the correction for the cell's size.", "The search can miss holes that are trapped on separate anions, and the hybrid was given a further start for them only where its notes say so, on one choice of atoms. So a state with several holes may lie lower than any here, by some tenths of an eV or more, which would move or add levels on the valence band's side."], "on DD-RSH-CAM": ["Our DFT code then relaxed the perfect cell and ten of the defect's structures in DD-RSH-CAM, on the same lattice. The perfect cell's atoms hardly moved. That hardly changed the gap. DD-RSH-CAM's share of exact exchange falls from 100% at short range to 12% at long range, which is the inverse of the crystal's electronic permittivity, and is half way between at 0.4 Å.", "A carrier that is widely spread in r²SCAN isn't shown to be localised in the hybrid. In so small a cell such a hole's exchange with itself and the size correction tend to make its level too deep, and it may really be shallow.", "A charge of +4 isn't counted, since its last carriers may belong to the host, and stay near the defect only in so small a cell. But it may be a real state of the defect.", "At each structure's end our DFT code searched for a lower electronic state, with the net spin free. The atoms were held in that search, so it can miss a state that is lower only once they have moved. For the states that count it found none more than 0.03 eV lower.", "At a charge of +1 the defect was also relaxed from the structure and spin that it has in HSE06, which gave the state that counts, whose gain on relaxing is from there.", "With r²SCAN, VASP also relaxed the states that are stable or nearly so in a larger supercell, of 96 atoms whose images lie 13.9 Å apart, and corrected them likewise. That changed their energies by −0.07 eV at +4, −0.07 eV at +3, −0.06 eV at +2, +0.06 eV at −1 and −0.03 eV at −2. DD-RSH-CAM wasn't run in that cell, and its energies at those charges are given the same changes. Any other charge takes the change of the nearest one that was repeated without a trapped carrier. Where its own hole is spread and not trapped, that state takes the change of the one without it.", "As the Fermi level rises through the gap, the defect's charge seems to go from +4 to 0, then −1, then −2. (+4/0) isn't settled, and came out 0.21 eV above the valence-band top and 2.17 eV below the conduction-band bottom.", "Counting from the valence-band top, the study from r²SCAN's energies, in HSE06's gap of 2.3 eV, has (+4/−1) unsettled at 0.13 eV; (−1/−2) at 0.65 eV. That puts (−1/−2) 1.61 eV below HSE06's conduction-band bottom. That study's energy at a charge of −1 isn't plain r²SCAN's, whose self-interaction tends to spread a carrier. The trapped hole's energy is taken from its orbital, as calculated in the same structure without that carrier. Not all of that study's levels are settled.", "At a charge of −2, it has 4 P at 2.43 Å, where In had 4 P at 2.54 Å. At a charge of −1, with one unpaired electron and 59% of the atoms' spin on two P, it has 4 P at 2.40 to 2.54 Å, where In had 4 P at 2.54 Å. At a charge of 0, with two unpaired electrons and 60% of the atoms' spin on four P, it has 4 P at 2.47 to 2.51 Å, where In had 4 P at 2.54 Å. At a charge of +4, it has 2 Al at 2.54 to 2.58 Å, 7 P at 2.54 to 2.80 Å and 1 In at 2.60 Å, where In had 4 P at 2.54 Å, and lies 2.5 Å off the site, and one P atom has moved 2.5 Å towards the defect's site, and two P have formed a bond of 2.28 Å.", "At a charge of +2 it can rearrange, but the best such structure that was found misses being stable by 0.24 eV where it comes nearest: it has 7 P at 2.55 to 2.77 Å, 2 Al at 2.57 Å and 1 In at 2.61 Å, where In had 4 P at 2.54 Å, and lies 2.6 Å off the site, and one P atom has moved 2.6 Å towards the defect's site, and two P have formed a bond of 2.28 Å.", "The defect's own relaxation in DD-RSH-CAM gained 0.01 eV at +4, 0.01 eV at +3, 0.01 eV at +2, 0.02 eV at +1, 0.01 eV at 0, 0.01 eV at −1 and 0.00 eV at −2. With self-interaction taken out, the study in r²SCAN traps a hole 0.65 eV from the valence-band top, at a charge of −1. Methods can differ by half an eV or more on such a carrier, even on one structure.", "Of that relaxation, 0.06 eV is the correction for the cell's size, mostly for the ions' polarisation beyond it. The motion and its forces are only those within the cell. By the forces that set off that motion, the phonons' mean energy is 38 meV, and so the Huang–Rhys factor is 5.9. That makes the band 0.22 eV wide at half its height in the cold, and 0.27 eV at 300 K. The two states' parabolas cross 2.4 eV up, which is the classical barrier to capture without light. Any error in DD-RSH-CAM's gap passes into these energies. Stiff modes rule the phonons' mean energy, so the Huang–Rhys factor is a lower bound. This hybrid's light, as it's calculated here, wasn't checked against measurement.", "That near the valence-band top, and at so high a charge, (+4/0) may not lie in the gap at all, given the error of the correction for the cell's size.", "The search can miss holes that are trapped on separate anions, and the hybrid was given a further start for them only where its notes say so, on one choice of atoms. So a state with several holes may lie lower than any here, by some tenths of an eV or more, which would move or add levels on the valence band's side."]}, "run_times": ["HSE06 single point, with a search for lower states, in our DFT code, 2 runs (48 atoms): 47 to 75 s each on 8 vCPUs (AMD EPYC, Intel Xeon).", "HSE06 relaxation, with a search for lower states, in our DFT code, 10 runs (48 atoms): 55 to 396 s each on 8 vCPUs (AMD EPYC, Intel Xeon).", "HSE06 band edges of the host in our DFT code (4 atoms): 3 s on 16 vCPUs (AMD EPYC).", "HSE06 relaxation of the host's own cell in our DFT code (4 atoms): 10 s on 8 vCPUs (Intel Xeon).", "HSE06 band edges of the host in our DFT code (4 atoms): 5 s on 8 vCPUs (AMD EPYC).", "DD-RSH-CAM single point, with a search for lower states, in our DFT code, 2 runs (48 atoms): 110 to 146 s each on 8 vCPUs (AMD EPYC, Intel Xeon).", "DD-RSH-CAM relaxation, with a search for lower states, in our DFT code, 11 runs (48 atoms): 100 to 1,144 s each on 8 vCPUs (AMD EPYC, Intel Xeon).", "DD-RSH-CAM band edges of the host in our DFT code (4 atoms): 5 s on 16 vCPUs (AMD EPYC).", "DD-RSH-CAM relaxation of the host's own cell in our DFT code (4 atoms): 28 s on 8 vCPUs (Intel Xeon).", "DD-RSH-CAM band edges of the host in our DFT code (4 atoms): 12 s on 8 vCPUs (Intel Xeon).", "HSE06 single point of a reference in our DFT code, 2 runs (1 atoms): 7 to 15 s each on 8 vCPUs (AMD EPYC).", "r²SCAN single point, with a search for lower states, in our DFT code, 4 runs (48 atoms): 26 to 67 s each on 8 vCPUs (AMD EPYC, Intel Xeon).", "r²SCAN single point of a reference in our DFT code, 2 runs (1 atoms): 4 s each on 8 vCPUs (AMD EPYC)."]}